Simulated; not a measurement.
{"formula": "La8Co4Ag", "space_group": "C2/m", "property": "orbital make-up of the electronic states", "method": {"name": "r²SCAN, with Löwdin's projections of the states", "program": "our DFT code", "known_error": "In our tests on 61 crystals, our DFT code and VASP agreed within 0.05 eV on a centre and 1 point on a share nine times in ten, but another choice of orbitals often changes a share by 10 to 60% of itself, and typically moves a centre by 0.1 eV, or by 0.3 for an early metal's d and 0.7 for a metal's p."}, "notes": ["Our DFT code projects the states on free atoms' orbitals, made orthogonal by Löwdin's method, and our own script averages over energy, so counts and shares are approximate.", "A shell's centre is the mean energy of the middle 80% of its filled states, over all its element's atoms, and its marks are the means around their 10% and 90% points. Its count includes its share of the bonds, so a formally empty shell has one too.", "Energies are from the Fermi level, and states are counted down to −12 eV, or −17 for La 5d. A shell may have gaps between its marks, so its centre is a mean and needn't be a level. Weight in a distant band can pull a mark far out, and the centre too.", "Densities of states are of both spins, and are converged to about 5%, except beside narrow peaks and in dips. Those at the Fermi level are averaged over about 0.1 eV, so beside a steep edge they take in its tail.", "The rest of the states lies in shells that aren't named, such as most elements' outer s, or in no orbital, as between the atoms. Most metals' empty p shells aren't projected on, so their neighbours' counts and shares take in part of that weight.", "The d shell of La is wide enough to take in part of the neighbours' states, so its weight in the filled states and at the Fermi level can be too high.", "The f shell of La is empty in the free atom, so its count is mixed in from other states, and its weight in the filled states and at the Fermi level depends much on the projection.", "The remaining notes are on the crystal's structure and ground state.", "r²SCAN puts the magnetic metals Cr, Fe and Co too low in energy beside many of their compounds, so one that has been made can seem unstable, most of all where that element is among its competing phases."], "caution": "The crystal's structure or ground state is in some doubt; see the notes after the results.", "structure": {"cell": {"a": 13.424, "b": 8.268, "c": 8.768, "beta": 128.11}, "sites": [["La", "4i", 0.1696, 0, 0.1757], ["La", "4i", 0.2791, 0, 0.8408], ["La", "8j", 0.056, 0.2946, 0.3272], ["Co", "4g", 0, 0.3333, 0], ["Co", "4i", 0.1898, 0, 0.4606], ["Ag", "2c", 0, 0, 0.5]], "relaxed_in": "r²SCAN", "starting_structure": "a calculated one from the Alexandria database"}, "values": {"filled_shells": {"La 5d": {"electrons_per_atom": 2.3, "centre_eV": -1.51, "lower_mark_eV": -2.8, "upper_mark_eV": -0.3}, "La 4f": {"electrons_per_atom": 0.2, "centre_eV": -1.47, "lower_mark_eV": -2.4, "upper_mark_eV": -0.4}, "Co 3d": {"electrons_per_atom": 7.9, "centre_eV": -1.64, "lower_mark_eV": -2.3, "upper_mark_eV": -1.0}, "Ag 4d": {"electrons_per_atom": 9.7, "centre_eV": -5.46, "lower_mark_eV": -5.6, "upper_mark_eV": -5.3}}, "states_at_the_fermi_level_per_eV_per_atom": 0.79, "mean_states_per_eV_per_atom_in_ranges_from_the_fermi_level": {"−1.5 to 0 eV": 1.28, "−0.3 to 0 eV": 0.78, "0 to 0.3 eV": 0.78, "0 to 1.5 eV": 1.06}, "shares_at_the_fermi_level_percent": {"La 5d": 67, "Co 3d": 12, "La 4f": 5, "Ag 4d": 1, "the rest": 16}, "states_at_the_fermi_level_per_eV_per_atom_of_its_element": {"La 5d": 0.86, "La 4f": 0.059, "Co 3d": 0.3, "Ag 4d": 0.059}}, "ground_state": {"method": "r²SCAN", "program": "our DFT code", "energy_above_hull_meV_per_atom": 102, "magnetic_order": "ferromagnetic", "kind_of_order_is_decided_in_this_method": false}, "notes_on_the_results": {"notes": ["Within 1.5 eV of the Fermi level the density of states, per eV and atom and averaged over about 0.1 eV, is highest (2.43) at the lower end of that range. Within 1.5 eV of the Fermi level it is lowest (0.71) at −0.50 eV.", "The remaining notes are on the crystal's structure and ground state.", "The crystal's relaxation moved far from the starting structure.", "The magnetic order is undecided, since the lowest states are too close to rank with confidence. DFT often gives a metal weak moments that the real one lacks, so this one's may not be real."]}, "run_times": {"this_property": ["Our DFT code, r²SCAN single point with density of states, 2 runs (13 atoms, 6×6×6 k-mesh, 11×11×11 k-mesh for the density of states, spin-polarised): 6.6 to 7.0 min each on 16 vCPUs (AMD EPYC)."]}}